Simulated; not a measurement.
{"formula": "CuMgVO4", "space_group": "Cmcm", "property": "point defect", "of": {"defect": "Si on V's site"}, "method": {"name": "HSE06 supercell at one k-point, with the atoms held where r²SCAN left them after a search in PBEsol, and corrected for its size", "program": "VASP 6.6.1, with our DFT code for the band gap and the permittivities, and pydefect 0.10.1 for the correction"}, "notes": ["Charges from +1 to −1 were calculated, in a supercell of 84 atoms whose images lie 9.6 Å apart. There, at one mean-value k-point, away from Γ, VASP relaxed eight defect structures with PBEsol, and then, with r²SCAN, the best at each charge that the defect held. A relaxation stops, often at its first step in the second functional, once it is predicted to gain under 4 meV more in the first or 8 meV in the second, and that gain is counted. One that runs out of steps may have up to 50 meV left. The size correction (after Kumagai and Oba) uses a static permittivity of 9.6 to 16.5 by axis.", "The remaining notes are on the crystal's structure and ground state.", "r²SCAN binds monovalent Cu in oxides too weakly against divalent Cu and the metal, by about 0.1 eV for each Cu atom in our test against measurement. So it makes Cu₂O unstable against CuO and Cu, though the real one is stable.", "r²SCAN puts Cu's and Ag's filled d levels too high, so such a compound's gap is typically 0.8 to 1.5 eV too narrow, and can close."], "caution": "Some of these results are doubtful; see the notes after them.", "structure": {"cell": {"a": 5.7, "b": 8.624, "c": 6.246}, "sites": [["Cu", "4c", 0, 0.3362, 0.25], ["Mg", "4a", 0, 0, 0], ["V", "4c", 0, 0.6436, 0.25], ["O", "8f", 0, 0.2412, 0.5299], ["O", "8g", 0.2479, 0.0231, 0.25]], "relaxed_in": "r²SCAN", "starting_structure": "a calculated one from the Materials Project"}, "values": {"stable_charges": null, "transition_levels": null}, "ground_state": {"method": "r²SCAN", "program": "our DFT code", "energy_above_hull_meV_per_atom": 19, "magnetic_order": "none"}, "notes_on_the_results": {"notes": ["VASP then ran HSE06 on three of the defect's structures and on the perfect cell, with the atoms held. Those are the states that were stable in r²SCAN or might become so, and the hybrid hasn't tested any other charge. The valence-band top is the perfect cell's highest level, moved by r²SCAN's step from its k-point to the true top, and the gap of 2.6 eV is HSE06's by our DFT code.", "Its levels in HSE06 aren't settled, since not every run finished soundly.", "Counting from the valence-band top, the study from r²SCAN's energies, in the same gap, has (0/−1) at 1.19 eV.", "These further numbers aren't settled. By HSE06's own states, at 0 and −1, (0/−1) lies 0.87 eV above the valence-band top."], "on_the_method": {"known_error": "Only two deep acceptors' levels were checked, which were 0.06 and 0.13 eV deeper than measured."}}, "run_times": {"this_property": ["Our DFT code, r²SCAN single point (14 atoms, 60 k-points): 9 s on 4 vCPUs (AMD EPYC).", "Our DFT code, HSE06 single point with band energies (14 atoms, 180 k-points, bands at 3 k-points): 1.7 min on 16 vCPUs (AMD EPYC).", "Our DFT code, r²SCAN single point with band energies (14 atoms, 180 k-points, bands at 4 k-points): 14 s on 4 vCPUs (AMD EPYC).", "Our DFT code, r²SCAN DFPT Γ-point phonons, permittivity and Born charges with their ground state (14 atoms, 128 k-points, further k-points of its own for the field's response): 36 s on 16 vCPUs (AMD EPYC).", "pydefect, finite-size charge corrections, 13 runs: 2 to 3 s each on 4 vCPUs (AMD EPYC), summing to 29 s.", "Its runs, timed or not, include those on the perfect crystal, and the semilocal search for the defect's structures."]}}